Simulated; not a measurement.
{"formula": "ZnS", "space_group": "F-43m", "property": "a dopant's or impurity's charge states, levels and formation energy", "of": {"defect": "interstitial Pt"}, "series": ["Guests between the atoms in ZnS (F-43m)", "Pt between the atoms in different crystals"], "results": {"r²SCAN": {"method": {"name": "r²SCAN supercell at one k-point, searched from several starting structures in PBEsol, corrected for its size, and set against HSE06's band edges, with the energies of the states that are stable or nearly so from a larger supercell of 128 atoms", "program": "VASP 6.6.1 for the supercells and the alignment of the band edges, and our DFT code for the host's permittivities, gap in HSE06 and competing phases, with our own scripts for the search, the relaxations and the size correction", "known_error": "As it's run here, against 10 measured levels of interstitials (all in Si or Ge), this method was 0.08 eV off on average, or 7% of the gap (18% at worst), where guessing mid-gap is 27% off. Any that it didn't find in the gap (2) count as at its edge. That passed our mark. As it's run here, against 33 measured levels of 4d and 5d metals on a site (21 in Si or Ge), this method was 0.18 eV off on average, or 14% of the gap (35% at worst), and mostly too high, where guessing mid-gap is 26% off. Any that it didn't find in the gap (5) count as at its edge. That passed our mark. The tests of the method as it's run here weren't blind: the calculation, and our rules for which values count, were refined after results on those cases had been seen, though nothing was fitted to them. Formation energies were checked only for 8 interstitial 3d metals in Si, and were 0.43 eV (16%) from measured ones on average, and mostly too low.", "formation_energies": "They are VASP's, all lowered by 0.02 eV, which is our DFT code's difference from it on single points at a charge of 0, each with its own elements. That is because VASP's PAW files here are lighter."}, "values": {"host_band_gap_in_HSE06_eV": 3.38, "stable_charges": [2, 1, 0], "further_charges_may_be_stable": true, "transition_levels": [{"charges": "+2/+1", "above_valence_band_eV": 0.36, "below_conduction_band_eV": 3.02}, {"charges": "+1/0", "above_valence_band_eV": 0.86, "below_conduction_band_eV": 2.51}], "formation_energy_with_fermi_level_at_valence_band_top_eV": {"+3": 1.98, "+2": 1.44, "+1": 1.8, "0": 2.66}, "formation_energy_with_fermi_level_in_mid_gap_eV": 2.66, "growth_for_these_energies": {"favours_the_defect": "most", "chemical_potentials_from_elements_at_0_K_eV": {"Pt": -0.2}, "in_equilibrium_with": ["solid PtS from the Materials Project", "solid PtZn from the Materials Project"]}, "unpaired_electrons": {"+2": 0, "+1": 1, "0": 0}, "capture_of_a_carrier": {"charge_before": 1, "captures": "electron", "zero_phonon_line_eV": 2.51, "relaxation_energy_eV": 0.31, "mean_phonon_energy_meV": 34, "huang_rhys_factor": 9.1, "classical_barrier_to_nonradiative_capture_eV": 3.88, "emission_peak_if_radiative_eV": 2.2, "emission_width_at_300_K_eV": 0.32}}, "bader_charges": {"method": "Bader's partition of r²SCAN's density in our DFT code, on VASP's structures and spins, in units of e. They are usually much smaller than formal charges.", "by_the_cell's_charge": {"+2": {"guest": 0.15, "nearest_neighbours": [{"element": "Zn", "count": 4, "mean_charge": 0.98, "in_the_perfect_crystal": 0.97}, {"element": "S", "count": 4, "mean_charge": -0.81, "in_the_perfect_crystal": -0.97}]}, "+1": {"guest": -0.13, "nearest_neighbours": [{"element": "Zn", "count": 1, "mean_charge": 0.91, "in_the_perfect_crystal": 0.97}, {"element": "S", "count": 2, "mean_charge": -0.72, "in_the_perfect_crystal": -0.97}]}, "0": {"guest": -0.32, "nearest_neighbours": [{"element": "Zn", "count": 3, "mean_charge": 0.94, "in_the_perfect_crystal": 0.97}, {"element": "S", "count": 2, "mean_charge": -0.84, "in_the_perfect_crystal": -0.97}]}}}, "second_code": {"method": "Our DFT code repeated the stable states in r²SCAN as single points on VASP's structures and spins, with its own PAW files and its own energies of the elements. It then searched each for a lower electronic state, with the spin free and the atoms held. The structures, the band edges, any change in a larger supercell and any hydrogen-like estimate are taken from the first calculation, so those aren't checked.", "levels_above_valence_band": {"(+2/+1)": {"VASP_eV": 0.36, "dft_eV": 0.4, "difference_as_percent_of_the_gap": 1.2}, "(+1/0)": {"VASP_eV": 0.86, "dft_eV": 0.86, "difference_as_percent_of_the_gap": -0.1}}, "formation_energy_from_the_elements_in_mid_gap": {"VASP_eV": 2.49, "dft_eV": 2.47, "difference_as_percent": -0.9}, "search_by_charge": {"+2": "It found no state more than 0.05 eV lower.", "+1": "It found no state more than 0.05 eV lower.", "0": "It found no state more than 0.05 eV lower."}}, "g0w0": {"method": "Our DFT code ran G₀W₀ from r²SCAN, without spin–orbit coupling, on the host's own cell, with a k-mesh of 4×4×4, and on the defect's closed shells, with the supercell's 54 sites and one k-point. A closed shell's quasiparticle gives the level with the atoms held, and our own code corrects that for the cell's size, taking its charge as a point. VASP's energy of the relaxation that follows is added where an electron leaves, and subtracted where one arrives. A level that takes several electrons at once is the mean of its steps. These levels weren't converged in the cell's size or checked against measurements, and a d or f level can depend strongly on the functional from which G₀W₀ starts.", "host's_gap_eV": 3.77, "levels": {"(+2/+1)": {"r²SCAN's_level_as_percent_of_HSE06's_gap": 11, "G₀W₀'s_level_above_its_valence_band_eV": 0.53, "as_percent_of_its_gap": 14, "steps": [{"from_charge": 2, "to_charge": 1, "G₀W₀'s_level_with_the_atoms_held_eV": 1.5, "r²SCAN's_relaxation_energy_eV": 0.88, "change_in_a_larger_supercell_eV": -0.09}]}, "(+1/0)": {"r²SCAN's_level_as_percent_of_HSE06's_gap": 26, "G₀W₀'s_level_above_its_valence_band_eV": 1.08, "as_percent_of_its_gap": 29, "steps": [{"from_charge": 0, "to_charge": 1, "G₀W₀'s_level_with_the_atoms_held_eV": 0.78, "r²SCAN's_relaxation_energy_eV": 0.3}]}}}}, "HSE06": {"method": {"name": "HSE06 supercell at one k-point, with the atoms relaxed from where r²SCAN left them after a search in PBEsol, and corrected for its size, with r²SCAN's changes of energy in a larger supercell of 128 atoms", "program": "Our DFT code, after the semilocal runs in VASP 6.6.1, with our own scripts for the search, the relaxations and the size correction", "known_error": "As it's run here, against 9 measured levels of interstitials (all in Si or Ge), this method was 0.13 eV off on average, or 12% of the gap (28% at worst), where guessing mid-gap is 26% off. Any that it didn't find in the gap (2) count as at its edge. That missed our pass mark, since it lacked over a fifth of the levels. It gave no value for 1 more. As it's run here, against 33 measured levels of 4d and 5d metals on a site (21 in Si or Ge), this method was 0.12 eV off on average, or 10% of the gap (32% at worst), and mostly too high, where guessing mid-gap is 26% off. Any that it didn't find in the gap (6) count as at its edge. That passed our mark. The tests of the method as it's run here weren't blind: the calculation, and our rules for which values count, were refined after results on those cases had been seen, though nothing was fitted to them."}, "values": {"host_band_gap_eV": 3.38, "stable_charges": [2, 1, 0], "further_charges_may_be_stable": true, "transition_levels": [{"charges": "+2/+1", "above_valence_band_eV": 0.58, "below_conduction_band_eV": 2.79}, {"charges": "+1/0", "above_valence_band_eV": 0.78, "below_conduction_band_eV": 2.6}], "capture_of_a_carrier": {"charge_before": 1, "captures": "electron", "zero_phonon_line_eV": 2.6, "relaxation_energy_eV": 0.36, "mean_phonon_energy_meV": 35, "huang_rhys_factor": 10.2, "classical_barrier_to_nonradiative_capture_eV": 3.49, "emission_peak_if_radiative_eV": 2.24, "emission_width_at_300_K_eV": 0.34}}}, "DD-RSH-CAM": {"method": {"name": "DD-RSH-CAM supercell at one k-point, with the atoms relaxed from where r²SCAN left them after a search in PBEsol, and corrected for its size, with r²SCAN's changes of energy in a larger supercell of 128 atoms", "program": "Our DFT code, after the semilocal runs in VASP 6.6.1, with our own scripts for the search, the relaxations and the size correction", "known_error": "As it's run here, against 9 measured levels of interstitials (all in Si or Ge), this method was 0.23 eV off on average, or 20% of the gap (54% at worst), and mostly too high, where guessing mid-gap is 26% off. Any that it didn't find in the gap (2) count as at its edge. That missed our pass mark, since it lacked over a fifth of the levels. It gave no value for 1 more. As it's run here, against 31 measured levels of 4d and 5d metals on a site (21 in Si or Ge), this method was 0.17 eV off on average, or 13% of the gap (32% at worst), and mostly too high, where guessing mid-gap is 25% off. Any that it didn't find in the gap (6) count as at its edge. That passed our mark. It gave no value for 2 more. The tests of the method as it's run here weren't blind: the calculation, and our rules for which values count, were refined after results on those cases had been seen, though nothing was fitted to them."}, "values": {"host_band_gap_eV": 4.09, "stable_charges": [2, 0], "further_charges_may_be_stable": true, "transition_levels": [{"charges": "+2/0", "above_valence_band_eV": 1.16, "below_conduction_band_eV": 2.94}]}}}, "agreement": "The functionals r²SCAN, HSE06 and DD-RSH-CAM agree that this defect can turn positive (a donor level), but not on its charges: in r²SCAN and HSE06 it is stable at a charge of +2, +1 and 0; in DD-RSH-CAM at +2 and 0. A level counts here however deep it is, and needn't dope the crystal. Further charges may be stable in each. Of the levels that can be compared, (+2/+1) differs most: r²SCAN and HSE06 put it 11% and 17% of the way up their gaps, and differ by 6% of the gap. These results aren't independent: the hybrids start from r²SCAN's structures and spins, or from each other's, and try no other charge, and r²SCAN takes HSE06's band edges.", "formation_energy_from_the_elements_in_mid_gap": {"about": "The guest comes from its element at 0 K, and any atom that it replaces returns to its own, so no compound limits their chemical potentials. The Fermi level is in the middle of HSE06's gap, and each method has its own lowest charge there. The elements have r²SCAN's structures and magnetic orders in each method, but for weak moments and moves worth under 0.05 eV, and any change that r²SCAN found in a larger supercell is added in each. Unless it's noted otherwise, the r²SCAN and rev-vdW-DF2 values are VASP's, shifted by our DFT code's difference from it on single points in r²SCAN. The HSE06 value comes from the same code and supercells as its levels, with no dispersion forces. The rev-vdW-DF2 value comes from single points in VASP on r²SCAN's structures and spins, at each charge within 0.5 eV of the lowest in r²SCAN. HSE06's and rev-vdW-DF2's formation energies haven't been checked against measurements. HSE06's value rests on elemental Pt, and a hybrid is poorly suited to a metal with partly filled d bands.", "r²SCAN": {"program": "VASP, shifted towards our DFT code", "charge": 0, "energy_eV": 2.47}, "HSE06": {"program": "our DFT code", "charge": 0, "energy_eV": 2.37, "by_charge_with_fermi_level_at_valence_band_top_eV": {"+2": 1.01, "+1": 1.59, "0": 2.37}}, "rev-vdW-DF2": {"program": "VASP, shifted towards our DFT code", "charge": 0, "energy_eV": 2.58}, "agreement": {"on_the_sign": "they agree", "spread_eV": 0.21, "spread_as_percent_of_the_mean_size": 8}}, "explaining_quantities": {"about": "These are for the first supercell, and the charges that came out stable, except those whose energy is only an estimate. Each functional relaxes from the last one's structure, and stops once it's predicted to gain under 8 meV more (16 in r²SCAN, after its first step), so distances may be a few hundredths of an Å off its own minimum, or still the last one's. One k-point can split bonds that should be equal, by as much as 6% for a soft centre in a narrow gap, and so a splitting of that size doesn't show a real distortion. A guest's move off its site may be false too. Orbitals are Kohn–Sham ones at the supercell's one k-point, which misses the band edges, and count from that functional's own valence-band top with no correction for the cell's charge, so they aren't transition levels. The nearest atoms needn't all be bonded.", "host_band_edges_on_r²SCAN's_structure_with_the_mean_potentials_aligned": {"r²SCAN": {"valence_band_top_eV": 0.0, "conduction_band_bottom_eV": 2.7}, "HSE06": {"valence_band_top_eV": -0.45, "conduction_band_bottom_eV": 2.92}}, "host_static_permittivity_in_r²SCAN_principal_values": [8.5, 8.5, 8.5], "r²SCAN": {"moments_and_shares": "within VASP's atomic spheres", "by_charge": {"+2": {"no_atom_moved_in_this_functional": true, "nearest_atoms_Å": {"S": [2.45, 2.46, 2.46, 2.46], "Zn": [2.58, 2.59, 2.6, 2.6]}, "largest_move_of_a_host_atom_Å": 0.46, "the_cell's_moment_μB": 0, "highest_filled_orbital": {"eV": -0.23, "percent_on_the_guest": 2}, "lowest_empty_orbital": {"eV": 1.15, "percent_on_the_guest": 48}}, "+1": {"nearest_atoms_Å": {"S": [2.24, 2.24], "Zn": [2.38, 2.74, 2.75]}, "largest_move_of_a_host_atom_Å": 0.66, "the_cell's_moment_μB": 1, "moment_on_the_guest_μB": 0.38, "highest_filled_orbital": {"eV": -0.05, "percent_on_the_guest": 21}, "lowest_empty_orbital": {"eV": 0.52, "percent_on_the_guest": 48}}, "0": {"no_atom_moved_in_this_functional": true, "nearest_atoms_Å": {"S": [2.28, 2.29], "Zn": [2.34, 2.68, 2.71]}, "largest_move_of_a_host_atom_Å": 0.58, "the_cell's_moment_μB": 0, "highest_filled_orbital": {"eV": 0.68, "percent_on_the_guest": 49}, "lowest_empty_orbital": {"eV": 3.67, "percent_on_the_guest": 2}}}}, "HSE06": {"moments_and_shares": "Hirshfeld's and Voronoi's, in our DFT code", "by_charge": {"+2": {"nearest_atoms_Å": {"S": [2.43, 2.43, 2.43, 2.43], "Zn": [2.61, 2.61, 2.62, 2.62]}, "largest_move_of_a_host_atom_Å": 0.45, "the_cell's_moment_μB": 0, "highest_filled_orbital": {"eV": -0.25, "percent_on_the_guest": 1}, "lowest_empty_orbital": {"eV": 2.06, "percent_on_the_guest": 36}}, "+1": {"nearest_atoms_Å": {"S": [2.22, 2.23], "Zn": [2.39, 2.76, 2.76]}, "largest_move_of_a_host_atom_Å": 0.65, "the_cell's_moment_μB": 1, "moment_on_the_guest_μB": 0.42, "highest_filled_orbital": {"eV": -0.05, "percent_on_the_guest": 15}, "lowest_empty_orbital": {"eV": 1.28, "percent_on_the_guest": 38}}, "0": {"nearest_atoms_Å": {"S": [2.27, 2.27], "Zn": [2.33, 2.71, 2.73]}, "largest_move_of_a_host_atom_Å": 0.57, "the_cell's_moment_μB": 0, "highest_filled_orbital": {"eV": 0.7, "percent_on_the_guest": 35}, "lowest_empty_orbital": {"eV": 4.41, "percent_on_the_guest": 1}}}}, "DD-RSH-CAM": {"moments_and_shares": "Hirshfeld's and Voronoi's, in our DFT code", "by_charge": {"+2": {"nearest_atoms_Å": {"S": [2.42, 2.42, 2.43, 2.43], "Zn": [2.61, 2.61, 2.61, 2.61]}, "largest_move_of_a_host_atom_Å": 0.45, "the_cell's_moment_μB": 0, "highest_filled_orbital": {"eV": -0.26, "percent_on_the_guest": 1}, "lowest_empty_orbital": {"eV": 2.79, "percent_on_the_guest": 36}}, "0": {"nearest_atoms_Å": {"S": [2.26, 2.26], "Zn": [2.32, 2.72, 2.74]}, "largest_move_of_a_host_atom_Å": 0.55, "the_cell's_moment_μB": 0, "highest_filled_orbital": {"eV": 0.71, "percent_on_the_guest": 32}, "lowest_empty_orbital": {"eV": 5.16, "percent_on_the_guest": 1}}}}}, "structure": {"host": {"relaxed_in": "r²SCAN", "relaxed_by": "our DFT code", "cell": {"a": 5.39}, "sites": [["Zn", "4a", 0, 0, 0], ["S", "4c", 0.25, 0.25, 0.25]], "starting_structure": "a measured one from the Crystallography Open Database"}, "defect_in_r²SCAN": {"supercell_vectors_Å": [[-8.085, 0.0, 8.085], [0.0, 8.085, 8.085], [-8.085, 8.085, 0.0]], "the_16_nearest_atoms_from_the_guest_by_charge_Å": {"+2": [["S", -2.45, -0.02, 0.02], ["S", 2.46, -0.02, -0.02], ["S", -0.02, -0.02, 2.46], ["S", 0.02, -0.02, -2.46], ["Zn", -1.31, 1.78, -1.34], ["Zn", 1.32, 1.78, 1.33], ["Zn", -1.34, -1.78, 1.34], ["Zn", 1.34, -1.78, -1.34], ["S", 0.01, -3.13, 0.0], ["S", 0.0, 3.14, 0.0], ["Zn", 3.92, -1.33, 1.39], ["Zn", -3.92, -1.34, -1.4], ["Zn", 1.4, -1.34, 3.93], ["Zn", -3.94, 1.34, 1.4], ["Zn", -1.4, -1.34, -3.94], ["Zn", -1.4, 1.34, 3.95]], "+1": [["S", -1.82, -0.18, -1.29], ["S", 1.29, -0.18, 1.82], ["Zn", -0.27, -2.35, 0.25], ["Zn", -0.15, 1.08, -2.52], ["Zn", 2.52, 1.08, 0.16], ["S", 1.14, 2.47, -1.14], ["Zn", -0.29, 1.1, 2.99], ["Zn", -3.0, 1.1, 0.29], ["S", -1.6, 2.42, 1.6], ["S", 1.19, -3.21, -1.18], ["Zn", -0.25, 3.78, 0.25], ["Zn", 2.45, -1.69, -2.45], ["S", 1.12, -0.36, -3.8], ["S", 3.8, -0.36, -1.12], ["S", -1.68, -3.21, 1.69], ["Zn", 2.54, -1.78, 2.97]], "0": [["S", 1.35, -0.17, 1.82], ["S", -1.83, -0.18, -1.36], ["Zn", -0.29, -2.31, 0.24], ["Zn", 2.48, 1.02, 0.13], ["Zn", -0.17, 1.02, -2.5], ["S", 1.13, 2.44, -1.16], ["Zn", -0.28, 1.0, 2.92], ["Zn", -2.96, 1.01, 0.25], ["S", -1.6, 2.37, 1.57], ["S", 1.16, -3.25, -1.19], ["Zn", -0.25, 3.72, 0.22], ["Zn", 2.42, -1.73, -2.46], ["S", 3.8, -0.39, -1.15], ["S", 1.12, -0.39, -3.83], ["S", -1.69, -3.25, 1.66], ["Zn", 2.51, -1.81, 2.92]]}}}, "notes": {"on all the methods": ["Charges from +4 to 0 were calculated, in a supercell of 54 atoms whose images lie 11.4 Å apart. There, at one mean-value k-point, away from Γ, VASP relaxed 115 defect structures with PBEsol, and then, with r²SCAN, the best at each charge that the defect held. A relaxation stops, often at its first step in the second functional, once it is predicted to gain under 4 meV more in the first or 8 meV in the second (16 after its first step), and that gain is counted. One that runs out of steps may have up to 50 meV left. The size correction (after Kumagai and Oba) uses a static permittivity of 8.5. Of the structures in PBEsol, 84 began from random places, at charges of +3, +2, +1 and 0, and two of these came to no usable end. An earlier best structure at each such charge was also relaxed further in PBEsol, towards a tolerance of 0.2 meV. Where PBEsol left other forms near the best there, the lowest few were relaxed in r²SCAN too. Last, six in PBEsol began from the best structure of a nearby charge. That stage, with its finds carried to nearby charges, lowered the first supercell's own state by 0.36 eV at +3.", "Only its likeliest places and some random ones were calculated, so a lower one may have been missed.", "A guest that takes a host atom's site, and leaves that atom between the others, can count as this defect too, but the search often misses such forms. The values aren't compared with those of the two as separate defects, which may cost less.", "Only the nearest neighbours are listed, so longer bonds may be left out.", "Every value leaves out spin–orbit coupling, which in r²SCAN narrows the host's gap by 0.02 eV (1%). It is strong in the 5d shell of Pt, so any level or spin that involves that shell is less sure.", "The host was relaxed with its symmetry kept. On a coarser k-mesh that both codes took, VASP's gap with the supercell's PAW files differs from our DFT code's in HSE06 by −0.023 eV (−0.7%), and in DD-RSH-CAM by −0.018 eV (−0.4%).", "DD-RSH-CAM's share of exact exchange comes from the electronic permittivity in r²SCAN, and wasn't made self-consistent. Fitted to the screening in the random-phase approximation on r²SCAN's bands, its inverse range is 1.30 Å⁻¹.", "The search can still miss a lower structure. In 91 settled defects of a random sample, twelve further random starting structures at each charge that they held lowered the least energy at some Fermi level by over 0.1 eV in 11, in r²SCAN's first supercell. The median of those falls was 0.4 eV (17% of the gap), and the largest 1.9 eV. Counting unstable charges too, 27 of 424 states fell by over 0.1 eV. This record's search had one more round than was tested there, and how often that still misses a structure wasn't measured.", "At a charge of +3, the search's last stage replaced its earlier state, for a gain of under 0.5 eV. That earlier state could still be the lower in a larger supercell or a hybrid.", "To scale any error here, 0.1 eV is 3% of this crystal's gap in HSE06. The tests and other runs of ours that the methods' notes cite mostly used earlier builds of the programs."], "on r²SCAN": ["Aligned by the mean electrostatic potential, HSE06's valence-band top lies 0.45 eV below r²SCAN's, and its conduction-band bottom 0.22 eV above r²SCAN's, whose gap is 2.70 eV with the supercell's settings. Unless it is said below, a deep level stays put while those edges move, so its depth changes by that edge's shift.", "With r²SCAN, VASP also relaxed the states that are stable or nearly so in a larger supercell, of 128 atoms whose images lie 15.2 Å apart, and corrected them likewise. That changed their energies by +0.06 eV at +2, −0.02 eV at +1 and −0.02 eV at 0. The results include those changes, while the structures and the relaxation that follows a capture are the first cell's. Any other charge takes the change of the nearest one that was repeated. Counting from the valence-band top, the first cell alone gave (+2/+1) at 0.45 eV; (+1/0) at 0.86 eV.", "At a charge of +2, it has 4 S at 2.46 Å and 4 Zn at 2.59 Å. At a charge of +1, with one unpaired electron and 48% of the atoms' spin on one Pt, it has 2 S at 2.24 Å and 1 Zn at 2.38 Å. At a charge of 0, it has 2 S at 2.28 Å and 3 Zn at 2.34 to 2.71 Å.", "From its element at 0 K, whatever else that would form, it costs 0.20 eV less.", "At a charge of +1 the defect can capture an electron from the conduction-band bottom, which frees 2.51 eV. The atoms then move, by 1.8 amu^½ Å in mass-weighted distance, and give 0.31 eV to phonons, so the emission peaks at 2.20 eV. Of that relaxation, 0.14 eV is the correction for the cell's size, mostly for the ions' polarisation beyond it. The motion and its forces are only those within the cell. By the forces that set off that motion, the phonons' mean energy is 34 meV, and so the Huang–Rhys factor is 9.1. That makes the band 0.24 eV wide at half its height in the cold, and 0.32 eV at 300 K. The two states' parabolas cross 3.9 eV up, which is the classical barrier to capture without light. Any error in HSE06's gap passes into these energies. Stiff modes rule the phonons' mean energy, so the Huang–Rhys factor is a lower bound. This isn't the light of a transition within Pt's own d or f shells, which wasn't calculated. In our tests of an earlier version of this method in GaN, emission peaks were 0.15 to 0.9 eV too low, or 4 to 26% of its gap.", "Where Pt has a partly filled d or f shell, its levels are less sure, since r²SCAN misplaces such a shell. No run was made at a negative charge, since the search stops where PBEsol shows no level of the defect's own for more electrons, so such a state isn't ruled out.", "With the Fermi level at the valence-band top, the formation energy is 2.91 eV at a charge of +4. By these runs that charge is never stable, and in a larger cell the defect may not keep it.", "At a charge of +3, where it isn't stable, the last carriers may be the band's own, which only so small a cell holds near the defect. The size correction reaches 2.4 eV in the first supercell, so the energy at a charge of +3 is less sure. The level (+2/+1) lies inside r²SCAN's own valence band, and would leave the gap if it moved with that edge to HSE06's. HSE06 often makes so wide a gap too narrow, by a few tenths of an eV or, in the widest, by over 2 eV, so levels may lie further from one edge or both than is given, and one just inside the true gap may be missed. The edges' error also passes into the formation energies of charged states, and of those with a shallow or localised carrier.", "The chemical potentials rest on energies at 0 K in r²SCAN, by our DFT code, of the elements, the host and any competing phases, each relaxed within its symmetry and searched for lower magnetic states in small cells. Those phases were picked from lists of known and predicted crystals by earlier calculations and learned potentials' estimates, so one may have been missed. Unmeasured cells that seem to be only the host with a little of the guest weren't counted."], "on HSE06": ["Our DFT code then relaxed the perfect cell and six of the defect's structures in HSE06, on the same lattice. The perfect cell's atoms hardly moved. The valence-band top is the perfect cell's highest level, moved by HSE06's step from its k-point to the true top, and the gap of 3.4 eV is HSE06's by our DFT code.", "At each structure's end our DFT code searched for a lower electronic state, with the net spin free. The atoms were held in that search, so it can miss a state that is lower only once they have moved. For the states that count it found none more than 0.03 eV lower.", "With r²SCAN, VASP also relaxed the states that are stable or nearly so in a larger supercell, of 128 atoms whose images lie 15.2 Å apart, and corrected them likewise. That changed their energies by +0.06 eV at +2, −0.02 eV at +1 and −0.02 eV at 0. HSE06 wasn't run in that cell, and its energies at those charges are given the same changes. Any other charge takes the change of the nearest one that was repeated.", "As the Fermi level rises through the gap, the defect's charge goes from +2 to +1, then 0. (+2/+1) lies 0.58 eV above the valence-band top and 2.79 eV below the conduction-band bottom. (+1/0) lies 0.78 eV above the valence-band top and 2.60 eV below the conduction-band bottom. No negative state was found to be stable in the gap.", "Counting from the valence-band top, the study from r²SCAN's energies, in the same gap, has (+2/+1) at 0.36 eV; (+1/0) at 0.86 eV.", "At a charge of +2, it has 4 S at 2.43 Å and 4 Zn at 2.61 Å. At a charge of +1, with one unpaired electron and 84% of the atoms' spin on one Pt and two S, it has 2 S at 2.23 Å and 1 Zn at 2.39 Å. At a charge of 0, it has 2 S at 2.27 Å and 3 Zn at 2.33 to 2.73 Å.", "The defect's own relaxation in HSE06 gained 0.10 eV at +4, 0.04 eV at +3, 0.01 eV at +2, 0.01 eV at +1 and 0.01 eV at 0.", "At a charge of +1 the defect can capture an electron from the conduction-band bottom, which frees 2.60 eV. The atoms then move, by 1.7 amu^½ Å in mass-weighted distance, and give 0.36 eV to phonons, so the emission peaks at 2.24 eV. Of that relaxation, 0.14 eV is the correction for the cell's size, mostly for the ions' polarisation beyond it. The motion and its forces are only those within the cell. By the forces that set off that motion, the phonons' mean energy is 35 meV, and so the Huang–Rhys factor is 10. That makes the band 0.26 eV wide at half its height in the cold, and 0.34 eV at 300 K. The two states' parabolas cross 3.5 eV up, which is the classical barrier to capture without light. Any error in HSE06's gap passes into these energies. Stiff modes rule the phonons' mean energy, so the Huang–Rhys factor is a lower bound. This isn't the light of a transition within Pt's own d or f shells, which wasn't calculated. This hybrid's light, as it's calculated here, wasn't checked against measurement.", "Where Pt has a partly filled d or f shell, its levels are less sure, since its starting structures and spins come from semilocal functionals, and a hybrid too can misplace such a shell. No run was made at a negative charge, since the search stops where PBEsol shows no level of the defect's own for more electrons, so such a state isn't ruled out.", "The charge +1 is stable by only 0.10 eV, which is within this method's error, so it may not be stable at all. HSE06 often makes so wide a gap too narrow, by a few tenths of an eV or, in the widest, by over 2 eV, so levels may lie further from one edge or both than is given, and one just inside the true gap may be missed."], "on DD-RSH-CAM": ["Our DFT code then relaxed the perfect cell and six of the defect's structures in DD-RSH-CAM, on the same lattice. The perfect cell's atoms hardly moved. The valence-band top is the perfect cell's highest level, moved by DD-RSH-CAM's step from its k-point to the true top, and the gap of 4.1 eV is DD-RSH-CAM's by our DFT code. DD-RSH-CAM's share of exact exchange falls from 100% at short range to 18% at long range, which is the inverse of the crystal's electronic permittivity, and is half way between at 0.4 Å.", "At each structure's end our DFT code searched for a lower electronic state, with the net spin free. The atoms were held in that search, so it can miss a state that is lower only once they have moved. For the states that count it found none more than 0.03 eV lower.", "With r²SCAN, VASP also relaxed the states that are stable or nearly so in a larger supercell, of 128 atoms whose images lie 15.2 Å apart, and corrected them likewise. That changed their energies by +0.06 eV at +2, −0.02 eV at +1 and −0.02 eV at 0. DD-RSH-CAM wasn't run in that cell, and its energies at those charges are given the same changes. Any other charge takes the change of the nearest one that was repeated.", "As the Fermi level rises through the gap, the defect's charge goes from +2 to 0. (+2/0) lies 1.16 eV above the valence-band top and 2.94 eV below the conduction-band bottom. It takes more than one electron at once, but there the charge +1 lies 0.01 eV higher, so near that a negative U isn't shown. No negative state was found to be stable in the gap.", "Counting from the valence-band top, the study from r²SCAN's energies, in HSE06's gap of 3.4 eV, has (+2/+1) at 0.36 eV; (+1/0) at 0.86 eV. That puts (+2/+1) 3.02 eV and (+1/0) 2.51 eV below HSE06's conduction-band bottom.", "At a charge of +2, it has 4 S at 2.42 Å and 4 Zn at 2.61 Å. At a charge of 0, it has 2 S at 2.26 Å and 3 Zn at 2.32 to 2.74 Å.", "The defect's own relaxation in DD-RSH-CAM gained 0.17 eV at +4, 0.08 eV at +3, 0.04 eV at +2, 0.04 eV at +1 and 0.03 eV at 0.", "The following capture's numbers are only for information, and aren't settled, since one of its two states isn't counted as stable. At a charge of +2 the defect can capture an electron from the conduction-band bottom, which frees 2.93 eV. The atoms then rearrange, by 24.7 amu^½ Å in mass-weighted distance, and give 0.53 eV to phonons, so the emission peaks at 2.40 eV. Of that relaxation, 0.13 eV is the correction for the cell's size, mostly for the ions' polarisation beyond it. The motion and its forces are only those within the cell. An atom moves by 1.5 Å or more, even to the nearest copy of the final structure. Any error in DD-RSH-CAM's gap passes into these energies. So this capture's relaxation probably includes a step from one well to another, which one pair of parabolas doesn't describe, and no phonon energy, Huang–Rhys factor, barrier or width is given. This capture is at the level (+2/+1), 1.17 eV above the valence-band top and 2.93 eV below the conduction-band bottom. That isn't among the levels above, since the state at a charge of +1 misses being stable by 0.01 eV where it comes nearest. In that state, with one unpaired electron and 87% of the atoms' spin on one Pt and two S, it has 2 S at 2.22 Å and 1 Zn at 2.39 Å.", "Where Pt has a partly filled d or f shell, its levels are less sure, since its starting structures and spins come from semilocal functionals, and a hybrid too can misplace such a shell. No run was made at a negative charge, since the search stops where PBEsol shows no level of the defect's own for more electrons, so such a state isn't ruled out."]}, "run_times": ["HSE06 single point, with a search for lower states, in our DFT code, 2 runs (54 to 55 atoms): 101 to 123 s each on 8 vCPUs (AMD EPYC, Intel Xeon).", "HSE06 relaxation, with a search for lower states, in our DFT code, 7 runs (54 to 55 atoms): 49 to 1,200 s each on 8 vCPUs (AMD EPYC, Intel Xeon).", "HSE06 band edges of the host in our DFT code (2 atoms): 5 s on 16 vCPUs (AMD EPYC).", "DD-RSH-CAM single point, with a search for lower states, in our DFT code, 2 runs (54 to 55 atoms): 145 to 452 s each on 8 vCPUs (AMD EPYC, Intel Xeon).", "DD-RSH-CAM relaxation, with a search for lower states, in our DFT code, 8 runs (54 to 55 atoms): 76 to 580 s each on 8 vCPUs (AMD EPYC, Intel Xeon).", "DD-RSH-CAM band edges of the host in our DFT code (2 atoms): 6 s on 16 vCPUs (AMD EPYC).", "HSE06 single point of a reference in our DFT code (1 atoms): 9 s on 8 vCPUs (AMD EPYC).", "r²SCAN single point, with a search for lower states, in our DFT code, 4 runs (54 to 55 atoms): 38 to 130 s each on 8 vCPUs (AMD EPYC, Intel Xeon).", "r²SCAN single point of a reference in our DFT code (1 atoms): 3 s on 8 vCPUs (AMD EPYC).", "G₀W₀ of the host in our DFT code (2 atoms): 6 s on 16 vCPUs (AMD EPYC).", "G₀W₀ of a doped supercell in our DFT code, 2 runs (55 atoms): 88 to 119 s each on 16 vCPUs (AMD EPYC)."]}